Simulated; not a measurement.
{"formula": "Y3Ga5SnO14", "space_group": "P321", "property": "Mössbauer parameters", "of": {"nucleus": "119Sn"}, "method": {"name": "r²SCAN", "program": "dft", "known_error": "In our tests its isomer shifts missed 27 measured ones by 0.12 mm/s on average, and its splittings were typically a quarter off, and too large for tin(II)."}, "notes": ["The parameters are for atoms at rest. Velocities are for the γ ray of 23.87 keV. The splitting has the sign of eQVzz, for the excited level's tabulated quadrupole moment Q of −132 mb (Stone, IAEA, INDC(NDS)-0833, 2021).", "The isomer shift is against CaSnO₃ or SnO₂, from the density at the nucleus by a straight line that is fitted to the measured shifts of 27 sites. How well it ranks similar crystals hasn't been tested.", "Spin–orbit coupling is left out, which can move the gradients at and beside Sn. In our tests it moved some heavy elements' by next to nothing, and Bi's in Bi₂Se₃ by over half.", "The remaining notes are on the crystal's structure and ground state.", "The gap in r²SCAN is typically 20 to 30% too narrow, by our tests."], "structure": {"cell": {"a": 7.997, "c": 5.099}, "sites": [["Y", "3e", 0.4266, 0, 0], ["Ga", "2d", "1/3", "2/3", 0.4647], ["Ga", "3f", 0.7554, 0, 0.5], ["Sn", "1a", 0, 0, 0], ["O", "2d", "1/3", "2/3", 0.8188], ["O", "6g", 0.0721, 0.2303, 0.7535], ["O", "6g", 0.1334, 0.6714, 0.2889]], "relaxed_in": "r²SCAN", "starting_structure": "a guess, made by putting other elements into another crystal's structure, and relaxing or resizing it with learned potentials"}, "values": {"sites": {"Sn": {"isomer_shift_mm_per_s": 0.13, "quadrupole_splitting_mm_per_s": 0.43, "Vzz_1e21_V_per_m2": -5.13, "asymmetry": 0, "Vzz_axis": "along c"}}}, "ground_state": {"method": "r²SCAN", "program": "dft", "energy_above_hull_meV_per_atom": 64, "magnetic_order": "none"}, "notes_on_the_results": {"notes": ["By Löwdin's projections, Sn's valence shell holds 0.78 s and 1.45 p electrons, of which the p orbital along the axis of Vzz holds 0.50 electrons, and the two across it 0.48 each on average. These counts move charge from anions to cations, so they compare only between sites with like neighbours, and to about 0.03 electron. In our tests an imbalance of under 0.2 electron followed the gradient poorly. In a few test crystals an s electron was worth about +3.6 mm/s of shift, and a p electron −0.4."]}, "run_times": {"this_property": ["r²SCAN single point with electric field gradients (23 atoms, 180 k-points): 31 s on 4 vCPUs (AMD EPYC).", "r²SCAN single point (23 atoms, 180 k-points): 45 s on 4 vCPUs (AMD EPYC).", "Together these used 5.1 vCPU-minutes."]}}